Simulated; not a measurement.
{"formula": "MnCu3", "space_group": "I4/mmm", "property": "optical response and colour of a metal", "method": {"name": "r²SCAN", "program": "dft", "known_error": "In our tests on 21 metals, its reflectance near 633 nm missed the measured one by 4 percentage points in the median, but by 19 to 28 in copper, TiN and AuAl₂, and in an earlier test by 38 in VN."}, "notes": ["The spectrum is that of independent particles, without local fields or spin–orbit coupling. The free electrons' damping isn't calculated, but taken as 0.1 eV. The transitions between bands are smeared by 0.1 eV, and their lifetimes, which would smooth peaks and dips, are left out.", "A reflectance is a flat surface's at normal incidence, and the colour is that of its mirror reflection in daylight. They and ε are means over polarisations. The film is free-standing and has that mean ε, and the sunlight is AM1.5G. The sphere is far smaller than the wavelength, and a value for a range is a mean over photon energy. The dip is the lowest clear local minimum from 390 to 750 nm, and its place is only rough.", "r²SCAN puts the filled d bands of Cu too high, so any transitions from them begin too low, in a true metal by some tenths of an eV. These are the figures of the magnetic order that is given, and can change much with that order. The plasma energy and colour can be far off if the moments are false.", "The lowest plasmon is taken as the first energy at which ε₁ rises through zero with an ε₂ under 2, or under 5 if that zero is sharp. The strongest peak of energy loss can lie far higher. Over 8 eV ε₁ often grazes zero, so the plasmon can be many eV wide, and another zero could have counted. Its energy hasn't been tested against measurement.", "The remaining notes are on the crystal's structure and ground state.", "r²SCAN can give a metal moments that are too large, or that the real one lacks, and can choose the wrong order."], "values": {"unscreened_plasma_energy_of_free_electrons_eV": 7.03, "least_unscreened_plasma_energy_over_polarisations_eV": 6.98, "polarisation_of_plasmon_and_onset": "none, as they are those of the mean ε", "lowest_plasmon_eV": 11.1, "interband_onset_eV": null, "reflectance_percent": {"450 nm": 48, "550 nm": 48, "633 nm": 53, "650 nm": 54}, "permittivity_at_633_nm": {"ε1": -3.9, "ε2": 11}, "dip_in_reflectance": {"wavelength_nm": 510, "reflectance_percent": 46}, "interband_ε2": {"0.5 eV": 40, "0.75 eV": 21, "1 eV": 12, "1.25 eV": 14, "1.5 eV": 12, "2 eV": 10, "3 eV": 14, "5 eV": 5.7}, "plasmonic_quality_−ε1/ε2_at_633_nm": 0.36, "colour_CIELAB": {"L*": 75, "a*": 4, "b*": 1, "C*": 4}, "sunlight_absorbed_by_an_opaque_piece_percent": 34, "daylight_through_a_10_nm_film_percent": 36, "width_of_hyperbolic_range_eV": 0.0, "absorption_of_a_small_sphere_in_water_um2_per_um3": {"400 to 700 nm": 20, "700 to 1350 nm": 6.0}, "mean_interband_ε2_from_800_to_2500_nm": 17}, "structure": {"cell": {"a": 3.641, "c": 7.394}, "sites": [["Mn", "2a", 0, 0, 0], ["Cu", "2b", 0, 0, 0.5], ["Cu", "4d", 0, 0.5, 0.25]], "relaxed_in": "r²SCAN", "starting_structure": "a calculated one from the Alexandria database"}, "ground_state": {"method": "r²SCAN", "program": "dft", "energy_above_hull_meV_per_atom": 12, "magnetic_order": "ferromagnetic"}, "notes_on_the_results": {"notes": ["The free electrons' plasma energy is 7.03 eV (7.1 across c and 7.0 along c). The mean ε₁ first rises through zero at 2.35 eV, but with an ε₂ of 12 that is too damped to count as a plasmon. The lowest zero that is sharp, or has little loss, is the plasmon at 11.10 eV.", "Up to 8 eV, the mean ε₂ of the transitions between bands has a local peak of 16 at 3.3 eV. It is already over 1 at 0.3 eV, the lowest energy that is looked at, so no onset is given. A clear window, in which it stays under 1 just above the plasmon, is looked for only where the plasmon lies under 5 eV.", "At 633 nm, by axis, ε is −6.7 + 11i across c and 1.7 + 9.9i along c. Depending on the polarisation, it reflects 59% across c and 39% along c, a contrast of 20 points.", "The absorption of a small sphere of it in water has no strong, clear peak between 0.5 and 5 eV, but rises to 93 μm² per μm³ by 5 eV. The sphere's plasmon needs ε₁ near −3.5 and a small ε₂.", "From 1.89 eV to 2.99 eV, ε₁ is negative for one polarisation and positive for another, and that is the widest of several such stretches. But to count as hyperbolic it has to be larger in size than ε₂ in both, and no such range is 0.05 eV wide. Within that stretch it comes nearest at 2.25 eV, where ε is −3.6 + 11i across c and 4.1 + 13i along c."]}, "run_times": {"this_property": ["r²SCAN single point with independent-particle optics (4 atoms, 4,500 k-points, 22 empty bands, spin-polarised): 26 min on 4 vCPUs (AMD EPYC)."]}}